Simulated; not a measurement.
{"formula": "Sc12PdIn3", "space_group": "P4/mmm", "property": "relaxed structure and formation energy", "method": {"name": "r²SCAN", "program": "dft", "known_error": "On alloys and other crystals with few anions or none in our tests, it missed measured formation enthalpies by 0.05 eV per atom and volumes by 1.5% on average. Its competing phases and elements may have used any of our builds. Put on one zero, their energies agreed within 0.13 meV per atom in nine of ten, but about one magnetic run in fifty ended in another state."}, "notes": ["A learned potential took the relaxation's first steps, and DFT finished it. No distortion of lower symmetry was looked for, except any that an order of spins or orbitals brings, so the crystal may be unstable against one.", "The hull is built from a list of measured and predicted phases of these elements, in the same method. Most of those were relaxed by a learned potential and then loosely by DFT, which in a few left the potential's cell as it was.", "In our tests the cohesive energies of 22 transition metals missed by 0.4 eV per atom on average, and a compound carries its elements' errors in proportion.", "The states at the Fermi level are averaged over about 0.1 eV.", "A label such as Sc1 counts that element's sites, in the structure's order.", "The formation energy is relative to hcp Sc (ferromagnetic in r²SCAN, unlike the real metal; the moments lower that metal by about 40 meV per Sc atom), fcc Pd (ferromagnetic in r²SCAN, unlike the real metal; the moments lower that metal by about 10 meV per Pd atom) and tetragonal In.", "Our list of phases has no other structure of this formula, so none was compared.", "r²SCAN can give a metal moments that are too large, or that the real one lacks, and can choose the wrong order."], "caution": "Some of these results are doubtful; see the notes after them.", "values": {"formation_energy_eV_per_atom": -0.341, "energy_above_hull_meV_per_atom": 73, "cohesive_energy_eV_per_atom": 4.07, "band_gap_eV": 0.0, "states_at_fermi_level_per_eV_per_atom": 0.8, "unenhanced_sommerfeld_coefficient_mJ_per_K2_per_mol_of_atoms": 1.88, "density_g_per_cm3": 4.57, "volume_Å3_per_atom": 22.51, "magnetic_order": "ferromagnetic", "kind_of_order_is_decided_in_this_method": false, "net_moment_μB_per_formula_unit": 5.41, "dimensions_of_bonding": 3, "is_polar": false, "nearest_neighbours_Å": {"Sc–Pd": 2.99, "Sc–Sc": 2.99, "Sc–In": 3.2}, "neighbours": {"Sc1": "8 Sc at 2.99 Å and 4 Pd at 3.21 Å [cuboctahedron]", "Sc2, Sc3 and Sc5": "8 Sc at 3.20 to 3.22 Å and 4 In at 3.20 to 3.21 Å [cuboctahedron]", "Sc4": "8 Sc (2 at 2.99, 2 at 3.20 and 4 at 3.21 Å), 2 Pd at 2.99 Å and 2 In at 3.22 Å [cuboctahedron]", "Pd": "12 Sc (8 at 2.99 and 4 at 3.21 Å) [cuboctahedron]", "In1 and In2": "12 Sc at 3.20 to 3.22 Å [cuboctahedron]"}, "lowest_mixture_of_other_formulas": [{"formula": "Sc3In", "space_group": "P6_3/mmc", "share_of_atoms": 0.7, "formation_energy_eV_per_atom": -0.382, "structure_is_from": "the Materials Project"}, {"formula": "Sc50Pd13In3", "space_group": "Fm-3", "share_of_atoms": 0.275, "formation_energy_eV_per_atom": -0.475, "structure_is_by_analogy": true}, {"formula": "Sc2Pd", "space_group": "Fd-3m", "share_of_atoms": 0.025, "formation_energy_eV_per_atom": -0.662, "structure_is_from": "the Materials Project"}], "energy_above_that_mixture_meV_per_atom": 73}, "structure": {"cell": {"a": 4.535, "c": 17.512}, "sites": [["Sc", "1a", 0, 0, 0], ["Sc", "1b", 0, 0, 0.5], ["Sc", "2g", 0, 0, 0.2409], ["Sc", "4i", 0, 0.5, 0.1117], ["Sc", "4i", 0, 0.5, 0.3711], ["Pd", "1c", 0.5, 0.5, 0], ["In", "1d", 0.5, 0.5, 0.5], ["In", "2h", 0.5, 0.5, 0.2422]], "relaxed_in": "r²SCAN", "before_relaxation": {"source": "a calculated one from the Alexandria database", "space_group": "P4/mmm", "cell": {"a": 4.521, "c": 17.596}, "sites": [["Sc", "1a", 0, 0, 0], ["Sc", "1b", 0, 0, 0.5], ["Sc", "2g", 0, 0, 0.2418], ["Sc", "4i", 0, 0.5, 0.1124], ["Sc", "4i", 0, 0.5, 0.3715], ["Pd", "1c", 0.5, 0.5, 0], ["In", "1d", 0.5, 0.5, 0.5], ["In", "2h", 0.5, 0.5, 0.2433]]}}, "notes_on_the_results": {"notes": ["Another state ties with parallel spins, which are shown by convention.", "The magnetic order is undecided, since the lowest states are too close to rank with confidence."]}, "run_times": {"relaxation_and_ground_state": ["The learned potential PET-MAD, first guess at the structure, which DFT may not use (16 atoms): 11 s on 4 vCPUs (Intel Xeon).", "r²SCAN single point, 19 runs (16 atoms): from 25 s (32 k-points, spin-polarised) to 2.8 min (98 k-points, spin-polarised, light settings) on 4 vCPUs (Intel Xeon), summing to 23 min.", "r²SCAN single point, 71 runs (spin-polarised): from 10 s (16 atoms, 128 k-points, light settings) to 3.1 min (32 atoms, 128 k-points) on 16 vCPUs, summing to 51 min.", "r²SCAN relaxation (16 atoms, 128 k-points, spin-polarised, 5 steps): 76 s on 16 vCPUs (Intel Xeon).", "r²SCAN single point, 3 runs (32 atoms, spin-polarised, light settings): from 25 s (64 k-points) to 20 min (50 k-points) on 16 vCPUs, summing to 21 min.", "r²SCAN single point with band energies (16 atoms, 256 k-points, bands at 85 k-points, spin-polarised): 57 s on 16 vCPUs (Intel Xeon).", "Together these used 21 vCPU-hours."]}}